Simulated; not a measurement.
{"formula": "SrPd8Zn4", "space_group": "I4/mmm", "property": "orbital make-up of the electronic states", "method": {"name": "r²SCAN, with Löwdin's projections of the states", "program": "our DFT code", "known_error": "In our tests on 61 crystals, our DFT code and VASP agreed within 0.05 eV on a centre and 1 point on a share nine times in ten, but another choice of orbitals often changes a share by 10 to 60% of itself, and typically moves a centre by 0.1 eV, or by 0.3 for an early metal's d and 0.7 for a metal's p."}, "notes": ["Our DFT code projects the states on free atoms' orbitals, made orthogonal by Löwdin's method, and our own script averages over energy, so counts and shares are approximate.", "A shell's centre is the mean energy of the middle 80% of its filled states, over all its element's atoms, and its marks are the means around their 10% and 90% points. Its count includes its share of the bonds, so a formally empty shell has one too.", "In our tests against measurement (in arXiv:1505.05245 and arXiv:2007.11150), r²SCAN put the d states of Zn and Cd 1.6 to 3.2 eV too high.", "Energies are from the Fermi level, and states are counted down to −12 eV, or −17 for Zn 3d. A shell may have gaps between its marks, so its centre is a mean and needn't be a level. Weight in a distant band can pull a mark far out, and the centre too.", "Densities of states are of both spins, and are converged to about 5%, except beside narrow peaks and in dips. Those at the Fermi level are averaged over about 0.1 eV, so beside a steep edge they take in its tail.", "The empty d shell of Sr is projected on for the shares, and not for the counts.", "The d shell of Sr is wide enough to take in part of the neighbours' states, so its weight at the Fermi level can be too high."], "caution": "Some of these results are doubtful; see the notes after them.", "structure": {"cell": {"a": 8.837, "c": 5.265}, "sites": [["Sr", "2a", 0, 0, 0], ["Pd", "8i", 0.3455, 0, 0], ["Pd", "8j", 0.2748, 0.5, 0], ["Zn", "8f", 0.25, 0.25, 0.25]], "relaxed_in": "r²SCAN", "starting_structure": "a calculated one from the Alexandria database"}, "values": {"filled_shells": {"Pd 4d": {"electrons_per_atom": 9.5, "centre_eV": -2.61, "lower_mark_eV": -4.3, "upper_mark_eV": -1.1}, "Zn 3d": {"electrons_per_atom": 10.0, "centre_eV": -7.24, "lower_mark_eV": -7.6, "upper_mark_eV": -6.6}}, "states_at_the_fermi_level_per_eV_per_atom": 0.32, "mean_states_per_eV_per_atom_in_ranges_from_the_fermi_level": {"−1.5 to 0 eV": 1.0, "−0.3 to 0 eV": 0.32, "0 to 0.3 eV": 0.34, "0 to 1.5 eV": 0.3}, "shares_at_the_fermi_level_percent": {"Pd 4d": 47, "Sr 4d": 7, "Zn 3d": 1, "the rest": 46}, "states_at_the_fermi_level_per_eV_per_atom_of_its_element": {"Sr 4d": 0.3, "Pd 4d": 0.24, "Zn 3d": 0.007}}, "ground_state": {"method": "r²SCAN", "program": "our DFT code", "energy_above_hull_meV_per_atom": 46, "magnetic_order": "none"}, "notes_on_the_results": {"notes": ["Within 1.5 eV of the Fermi level the density of states, per eV and atom and averaged over about 0.1 eV, is highest (2.53) at −1.45 eV. It stays above half of that from −2.08 to −1.18 eV, which reaches beyond those 1.5 eV. Within 1.5 eV of the Fermi level it is lowest (0.24) at +0.80 eV.", "The rest of the states lies in shells that aren't named, such as most elements' outer s, or in no orbital, as between the atoms. At the Fermi level it is so large that the named shells are a poor description. Most metals' empty p shells aren't projected on, so their neighbours' counts and shares take in part of that weight."]}, "run_times": {"this_property": ["Our DFT code, r²SCAN single point with density of states, 2 runs (13 atoms, 8×8×8 k-mesh, 15×15×15 k-mesh for the density of states): 71 to 75 s each on 16 vCPUs (Intel Xeon).", "Of these, the runs added for the analysis of the shells (methods run: r²SCAN) used 20 vCPU-minutes.", "Of these, the runs added for the analysis of the Fermi level (methods run: r²SCAN) used 19 vCPU-minutes.", "A calculation may also rest on runs that weren't added for it."]}}